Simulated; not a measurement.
{"formula": "SiC", "space_group": "F-43m", "property": "sound speeds, the Debye temperature, and rough estimates of the thermal conductivity", "method": {"name": "Christoffel's equation for sound, starting from the crystal as relaxed in MS2", "program": "VASP 6.6.1", "run_in": "MS2", "by_quantity": ["Debye temperature, longitudinal speed of sound, transverse speed of sound: MS2, from the elastic constants"], "in_general": "The elastic constants, from strained cells in the ground state's own method, give the speeds and the Debye temperature. Cahill's model gives the conductivity of a glass, and Slack's formula a rough one for the crystal, with no scattering calculated and the anharmonicity guessed from Poisson's ratio. In our test on 51 measured crystals, with r²SCAN's elastic constants, Slack's was typically off by a factor of 2.6, either way. The ground state's own program gives the stresses. Our own scripts fit the elastic constants to them, and apply the published formulas."}, "structure": {"cell": {"a": 4.352}, "sites": [["Si", "4a", 0, 0, 0], ["C", "4c", 0.25, 0.25, 0.25]], "relaxed_in": "MS2", "starting_structure": "a measured one from the Crystallography Open Database"}, "values": {"longitudinal_sound_speed_of_a_polycrystal_in_km/s": 12.39, "shear_sound_speed_of_a_polycrystal_in_km/s": 7.87, "Debye_mean_of_the_sound_speeds_in_km/s": 8.57, "highest_sound_speed_in_any_direction_in_km/s": 13.31, "lowest_sound_speed_in_any_direction_in_km/s": 6.52, "acoustic_impedance_of_a_polycrystal_in_MRayl": 40.0, "Debye_temperature_from_the_elastic_constants_in_K": 1173, "least_lattice_thermal_conductivity_at_300_K_by_Cahill's_model_in_W/(m_K)": 1.72, "lattice_thermal_conductivity_at_300_K_by_Slack's_formula_in_W/(m_K)": 373.2}, "notes_on_the_results": {"notes": ["Sound, from the elastic constants by VASP's MS2: in a polycrystal 12.39 km/s lengthwise and 7.87 in shear, from a bulk modulus of 229 GPa, a shear modulus of 200 GPa and a density of 3.23 g/cm³. Its acoustic impedance is 40.0 MRayl.", "The three waves' speeds in km/s are 11.30, 8.92 and 8.92 along a. Over all directions they range from 6.52 to 13.31.", "Debye temperature: 1173 K, from a mean speed of 8.57 km/s, which is over the single crystal's directions and weights the slowest waves most.", "Cahill's model gives 1.72 W/(m K) at 300 K for the conductivity that its lattice would have as a glass, which is roughly the least that it could have.", "Slack's formula gives 370 W/(m K) at 300 K, for 2 atoms in the primitive cell and a Grüneisen parameter of 1.15, which is only guessed from Poisson's ratio, 0.16. No scattering of phonons was calculated."]}, "run_times": {"this_calculation": ["The learned potential PET-OMat, finite-difference Hessian to precondition DFT's relaxation, 2 runs (2 atoms): 10 s each on 4 vCPUs (AMD EPYC).", "VASP, MS2 relaxation in a fixed cell for the elastic constants, 2 runs (2 atoms, 10×10×10 k-mesh, 3 steps): 34 to 36 s each on 4 vCPUs (Intel Xeon).", "Together these used 6.0 vCPU-minutes."]}}